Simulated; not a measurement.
{"formula": "Mg4Zn7", "space_group": "C2/m", "property": "electric field gradients and quadrupole couplings", "method": {"name": "r²SCAN", "program": "dft", "known_error": "In our tests on 74 crystals, 83 quadrupole couplings of various elements lay typically 10% from the measured ones, and within 25% four times in five, though small ones can be far off."}, "notes": ["The gradients are for atoms at rest. Vzz is the tensor's principal value of largest size. A coupling is the size of eQVzz/h, for the isotope's tabulated quadrupole moment Q (Stone, IAEA, INDC(NDS)-0833, 2021). A site's number counts its element's sites in the structure's order."], "caution": "Some of these results are doubtful; see the notes after them.", "values": {"sites": {"Mg1": {"Vzz_1e21_V_per_m2": 0.39, "asymmetry": 0.26, "isotope": "25Mg", "quadrupole_coupling_size_MHz": 1.89, "highest_NQR_line_MHz": 0.56}, "Mg2": {"Vzz_1e21_V_per_m2": 0.4, "asymmetry": 0.51, "isotope": "25Mg", "quadrupole_coupling_size_MHz": 1.94, "highest_NQR_line_MHz": 0.555}, "Mg3": {"Vzz_1e21_V_per_m2": -0.33, "asymmetry": 0.67, "isotope": "25Mg", "quadrupole_coupling_size_MHz": 1.61, "highest_NQR_line_MHz": 0.449}, "Mg4": {"Vzz_1e21_V_per_m2": 0.05, "asymmetry": 0.34, "isotope": "25Mg", "quadrupole_coupling_size_MHz": 0.236, "highest_NQR_line_MHz": 0.069}, "Mg5": {"Vzz_1e21_V_per_m2": 0.32, "asymmetry": 0.16, "isotope": "25Mg", "quadrupole_coupling_size_MHz": 1.53, "highest_NQR_line_MHz": 0.457}, "Mg6": {"Vzz_1e21_V_per_m2": 0.24, "asymmetry": 0.48, "isotope": "25Mg", "quadrupole_coupling_size_MHz": 1.17, "highest_NQR_line_MHz": 0.337}, "Mg7": {"Vzz_1e21_V_per_m2": -0.3, "asymmetry": 0.98, "isotope": "25Mg", "quadrupole_coupling_size_MHz": 1.44, "highest_NQR_line_MHz": 0.383}, "Mg8": {"Vzz_1e21_V_per_m2": 0.26, "asymmetry": 0.02, "isotope": "25Mg", "quadrupole_coupling_size_MHz": 1.27, "highest_NQR_line_MHz": 0.38}, "Mg9": {"Vzz_1e21_V_per_m2": -0.6, "asymmetry": 0.49, "isotope": "25Mg", "quadrupole_coupling_size_MHz": 2.88, "highest_NQR_line_MHz": 0.827}, "Mg10": {"Vzz_1e21_V_per_m2": 0.26, "asymmetry": 0.39, "isotope": "25Mg", "quadrupole_coupling_size_MHz": 1.24, "highest_NQR_line_MHz": 0.362}, "Zn1": {"Vzz_1e21_V_per_m2": -2.23, "asymmetry": 0.02, "Vzz_axis": "at 36° to its shortest bond (to Zn)", "isotope": "67Zn", "quadrupole_coupling_size_MHz": 6.59, "highest_NQR_line_MHz": 1.98}, "Zn2": {"Vzz_1e21_V_per_m2": -1.92, "asymmetry": 0.1, "Vzz_axis": "at 38° to its shortest bond (to Zn)", "isotope": "67Zn", "quadrupole_coupling_size_MHz": 5.67, "highest_NQR_line_MHz": 1.7}, "Zn3": {"Vzz_1e21_V_per_m2": -1.47, "asymmetry": 0.19, "Vzz_axis": "along c", "isotope": "67Zn", "quadrupole_coupling_size_MHz": 4.33, "highest_NQR_line_MHz": 1.29}, "Zn4": {"Vzz_1e21_V_per_m2": -2.27, "asymmetry": 0.09, "Vzz_axis": "at 36° to its shortest bond (to Zn)", "isotope": "67Zn", "quadrupole_coupling_size_MHz": 6.69, "highest_NQR_line_MHz": 2.0}, "Zn5": {"Vzz_1e21_V_per_m2": -2.05, "asymmetry": 0.02, "Vzz_axis": "at 33° to its shortest bond (to Zn)", "isotope": "67Zn", "quadrupole_coupling_size_MHz": 6.03, "highest_NQR_line_MHz": 1.81}, "Zn6": {"Vzz_1e21_V_per_m2": -1.66, "asymmetry": 0.06, "Vzz_axis": "at 34° to its shortest bond (to Zn)", "isotope": "67Zn", "quadrupole_coupling_size_MHz": 4.91, "highest_NQR_line_MHz": 1.47}, "Zn7": {"Vzz_1e21_V_per_m2": -2.49, "asymmetry": 0.06, "Vzz_axis": "at 32° to its shortest bond (to Zn)", "isotope": "67Zn", "quadrupole_coupling_size_MHz": 7.34, "highest_NQR_line_MHz": 2.2}, "Zn8": {"Vzz_1e21_V_per_m2": -2.02, "asymmetry": 0.2, "Vzz_axis": "at 30° to its shortest bond (to Zn)", "isotope": "67Zn", "quadrupole_coupling_size_MHz": 5.96, "highest_NQR_line_MHz": 1.78}, "Zn9": {"Vzz_1e21_V_per_m2": -1.36, "asymmetry": 0.36, "Vzz_axis": "at 36° to its shortest bond (to Zn)", "isotope": "67Zn", "quadrupole_coupling_size_MHz": 4.0, "highest_NQR_line_MHz": 1.17}, "Zn10": {"Vzz_1e21_V_per_m2": -2.47, "asymmetry": 0.83, "Vzz_axis": "at 31° to its shortest bond (to Zn)", "isotope": "67Zn", "quadrupole_coupling_size_MHz": 7.29, "highest_NQR_line_MHz": 1.98}, "Zn11": {"Vzz_1e21_V_per_m2": 1.42, "asymmetry": 0.59, "Vzz_axis": "at 74° to its shortest bond (to Zn)", "isotope": "67Zn", "quadrupole_coupling_size_MHz": 4.18, "highest_NQR_line_MHz": 1.18}, "Zn12": {"Vzz_1e21_V_per_m2": -1.55, "asymmetry": 0.21, "Vzz_axis": "at 34° to its shortest bond (to Zn)", "isotope": "67Zn", "quadrupole_coupling_size_MHz": 4.57, "highest_NQR_line_MHz": 1.36}, "Zn13": {"Vzz_1e21_V_per_m2": 1.81, "asymmetry": 0.94, "Vzz_axis": "at 89° to its shortest bond (to Zn)", "isotope": "67Zn", "quadrupole_coupling_size_MHz": 5.33, "highest_NQR_line_MHz": 1.42}, "Zn14": {"Vzz_1e21_V_per_m2": -1.36, "asymmetry": 0.05, "Vzz_axis": "at 37° to its shortest bond (to Zn)", "isotope": "67Zn", "quadrupole_coupling_size_MHz": 4.01, "highest_NQR_line_MHz": 1.2}}}, "structure": {"cell": {"a": 25.517, "b": 5.124, "c": 14.02, "beta": 102.64}, "sites": [["Mg", "4i", 0.0079, 0, 0.4049], ["Mg", "4i", 0.0351, 0, 0.2134], ["Mg", "4i", 0.125, 0, 0.5978], ["Mg", "4i", 0.1608, 0, 0.2477], ["Mg", "4i", 0.1773, 0, 0.8231], ["Mg", "4i", 0.2142, 0, 0.4729], ["Mg", "4i", 0.3038, 0, 0.8521], ["Mg", "4i", 0.3587, 0, 0.0776], ["Mg", "4i", 0.4421, 0, 0.4541], ["Mg", "4i", 0.4846, 0, 0.1032], ["Zn", "2a", 0, 0, 0], ["Zn", "4e", 0.25, 0.25, 0], ["Zn", "4i", 0.0781, 0, 0.9071], ["Zn", "4i", 0.1689, 0, 0.0351], ["Zn", "4i", 0.2589, 0, 0.1625], ["Zn", "4i", 0.3119, 0, 0.6408], ["Zn", "4i", 0.3306, 0, 0.4648], ["Zn", "4i", 0.35, 0, 0.2878], ["Zn", "4i", 0.4028, 0, 0.7691], ["Zn", "4i", 0.4816, 0, 0.678], ["Zn", "8j", 0.069, 0.2478, 0.7457], ["Zn", "8j", 0.088, 0.2546, 0.0715], ["Zn", "8j", 0.1067, 0.2406, 0.3965], ["Zn", "8j", 0.2321, 0.2458, 0.6742]], "relaxed_in": "r²SCAN", "starting_structure": "a measured one from the Crystallography Open Database"}, "ground_state": {"method": "r²SCAN", "program": "dft", "energy_above_hull_meV_per_atom": 3, "magnetic_order": "none"}, "notes_on_the_results": {"notes": ["At Zn3, a coarser mesh of k-points changes the gradient by 11%.", "At Zn4, a coarser mesh of k-points changes the gradient by 8%.", "At Zn5, a coarser mesh of k-points changes the gradient by 14%.", "At Zn9, a coarser mesh of k-points changes the gradient by 10%.", "At Zn10, a coarser mesh of k-points changes the gradient by 6%.", "At Zn11, a coarser mesh of k-points changes the gradient by 8%.", "At Zn12, a coarser mesh of k-points changes the gradient by 6%.", "At Zn14, a coarser mesh of k-points changes the gradient by 10%.", "At Mg1, Mg2, Mg3, Mg4, Mg5, Mg6, Mg7, Mg8, Mg9 and Mg10, a coarser mesh of k-points may change the gradient by up to a quarter, or by 0.04 × 10²¹ V/m² where it is small.", "Where the asymmetry is near 1, Vzz's sign and axis say little.", "The remaining notes are on the crystal's structure and ground state.", "Its volume ends 6% smaller than in the measured structure from which it began, which is beyond the usual error."]}, "run_times": {"this_property": ["r²SCAN single point with electric field gradients, 2 runs (55 atoms): 48 s (60 k-points) and 1.7 min (120 k-points) on 16 vCPUs."]}}